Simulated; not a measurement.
{"material": "amorphous Sm₀.₇Ba₀.₃O₁.₃₅ on GaN", "family": "amorphous insulators on GaN and silicon carbide", "design": {"channel": "GaN", "host": "Sm", "guest": "Ba", "share": 0.3, "nitrogen": 0}, "what": "one cell of amorphous Sm₀.₇Ba₀.₃O₁.₃₅", "formula": "Ba12Sm28O54", "method": "Quenched from the melt with the learned potential PET-MAD, which also gave the vibrations, and relaxed with its cell in r²SCAN (our DFT code). The gap with vibrations is from one snapshot, so its difference from the gap at rest is noisy. A gap is at Γ. It passes over one filled level for every 20 anions, and up to as many empty ones that are spread over fewer than ten atoms. The optical permittivity is from r²SCAN in VASP.", "check_against_measurements": {"summary": "Barriers for holes were compared with 18 photoemission values from three groups, mostly of simple oxides on GaN. A change of insulator within one group's values was 0.63 eV off, against 1.03 eV for predicting no change, but among the metal oxides alone it was hardly better than predicting no change. Barriers for electrons failed the same check (1.6 eV off, no better than no change), and oxynitrides, the interface's own dipole and the other properties are unchecked.", "properties": {"barrier for holes": {"bar": "missed, with an error in a change of 0.63 eV, where 0.5 was allowed and predicting no change gives 1.03", "least_change_taken_as_resolved": "0.65 eV"}}, "failed": {"barrier for electrons": "an error in a change of 1.63 eV, against a bar of 0.50 and 1.60 for predicting no change"}}, "known_limit": "Against 12 measured cases on GaN and SiC, ten of this method's conduction edges were within about 0.8 eV, as often high as low. MgO's was about 3 eV too low, and that of an oxide of Al and Ti 1.5 eV too high. So a change in the barrier for electrons between insulators was no better than predicting none. Where our DFT code holds a lanthanide's 4f shell in the core, it uses pslibrary's PAW files with an added f projector. That projector was set by agreement with VASP, so a repeat in VASP isn't wholly independent.", "caveats": ["The learned potential treated Sm as Y. DFT has Sm with its 4f shell in the core, so the edges leave out any 4f levels.", "By our own rule, a cell is partly crystallised if its cations' strongest Bragg peak is over half a perfect crystal's. Glassy ones have 0.15 to 0.4 of it, and some lie between.", "The hybrid's gaps of these glasses can miss those of real films by about 2 eV either way. Silica's is 9.9 eV against a measured 8.9 (Afanas'ev and Stesmans, 2000), and MgO's barriers on GaN are 2.3 eV for holes and 0.1 for electrons, against a measured 1.2 and 2.8 (Supardan and colleagues, 2019)."], "quench_ps": 13.8, "partly_crystallised": false, "density_g_cm3": 5.954, "optical_permittivity_zz": 3.573, "gap_ev": {"r2scan": 3.003, "hse06": 3.891, "dielectric_dependent_pbe0": 4.866, "dielectric_dependent_pbe0_with_vibrations": 4.56}, "cations": {"Ba": {"anions_around": 5.167, "median_bond_angstrom": 2.7}, "Sm": {"anions_around": 5.5, "median_bond_angstrom": 2.321}}, "largest_force_left_ev_angstrom": 0.038, "structure_from_learned_potential": {"lattice_angstrom": [[12.072, 0.0, 0.0], [0.0, 12.072, 0.0], [0.0, 0.0, 12.072]], "sites_fractional": [["O", 0.4646, 0.7543, 0.6687], ["Sm", 0.0233, 0.0426, 0.1195], ["Sm", 0.2127, 0.5027, 0.9335], ["Sm", 0.2075, 0.0297, 0.826], ["O", 0.1006, 0.5431, 0.4385], ["Ba", 0.5941, 0.1265, 0.4737], ["Sm", 0.0304, 0.2182, 0.8798], ["Sm", 0.9323, 0.5329, 0.3225], ["O", 0.7722, 0.2317, 0.5183], ["Sm", 0.716, 0.6513, 0.7402], ["O", 0.1118, 0.5283, 0.7786], ["O", 0.4003, 0.0368, 0.2882], ["Sm", 0.1049, 0.2757, 0.3626], ["Ba", 0.8969, 0.9104, 0.6638], ["Sm", 0.2915, 0.0123, 0.139], ["O", 0.6082, 0.378, 0.0108], ["O", 0.127, 0.6862, 0.0042], ["O", 0.2553, 0.5039, 0.1132], ["O", 0.4659, 0.9451, 0.5254], ["Sm", 0.1507, 0.7221, 0.4312], ["Sm", 0.3347, 0.0637, 0.4561], ["O", 0.364, 0.6256, 0.9462], ["O", 0.3059, 0.4327, 0.5763], ["Sm", 0.6084, 0.8562, 0.6008], ["O", 0.7584, 0.4924, 0.6604], ["O", 0.0146, 0.8219, 0.4924], ["O", 0.5873, 0.3455, 0.3562], ["Sm", 0.2143, 0.5134, 0.2829], ["O", 0.0383, 0.0444, 0.7696], ["O", 0.9073, 0.9078, 0.0718], ["Ba", 0.5398, 0.2104, 0.1585], ["O", 0.1378, 0.9336, 0.2107], ["O", 0.0126, 0.6937, 0.2846], ["O", 0.8794, 0.7026, 0.7958], ["O", 0.63, 0.6312, 0.9052], ["Sm", 0.9984, 0.7542, 0.1177], ["Sm", 0.756, 0.0002, 0.173], ["O", 0.2784, 0.6827, 0.2829], ["O", 0.3731, 0.8552, 0.0917], ["O", 0.9012, 0.303, 0.7915], ["O", 0.0867, 0.3618, 0.9933], ["Sm", 0.8505, 0.092, 0.4246], ["Sm", 0.3199, 0.8587, 0.6176], ["O", 0.7397, 0.9634, 0.5172], ["O", 0.9829, 0.051, 0.5311], ["Sm", 0.2836, 0.6986, 0.0963], ["Ba", 0.4679, 0.8365, 0.299], ["Sm", 0.4238, 0.3743, 0.4313], ["O", 0.4155, 0.2187, 0.5179], ["O", 0.1821, 0.2158, 0.7786], ["Sm", 0.4969, 0.4914, 0.9177], ["Ba", 0.371, 0.2885, 0.7288], ["Sm", 0.865, 0.3506, 0.6116], ["O", 0.6642, 0.0732, 0.041], ["Ba", 0.4662, 0.8031, 0.8851], ["O", 0.5, 0.5383, 0.4792], ["Sm", 0.7644, 0.3155, 0.3371], ["Ba", 0.6929, 0.5571, 0.132], ["O", 0.2759, 0.8659, 0.7979], ["O", 0.8316, 0.4131, 0.1957], ["Sm", 0.9712, 0.3122, 0.1411], ["O", 0.3575, 0.1693, 0.0792], ["Ba", 0.9181, 0.5182, 0.8931], ["Sm", 0.1084, 0.1456, 0.6165], ["Sm", 0.1407, 0.4804, 0.6016], ["Ba", 0.7566, 0.8154, 0.9603], ["Ba", 0.8169, 0.7967, 0.3779], ["Sm", 0.0807, 0.9635, 0.3908], ["O", 0.2616, 0.041, 0.6397], ["O", 0.8438, 0.4388, 0.4506], ["O", 0.6957, 0.7054, 0.5582], ["O", 0.9207, 0.1776, 0.0275], ["Ba", 0.1042, 0.7369, 0.7892], ["O", 0.6693, 0.8574, 0.2216], ["O", 0.3382, 0.3804, 0.9315], ["Sm", 0.2506, 0.3042, 0.0973], ["O", 0.2434, 0.8869, 0.4482], ["O", 0.0625, 0.4252, 0.2497], ["O", 0.6772, 0.8446, 0.7627], ["O", 0.1558, 0.0527, 0.9957], ["Ba", 0.7292, 0.2261, 0.9237], ["O", 0.7556, 0.6038, 0.331], ["O", 0.1205, 0.2024, 0.1861], ["O", 0.2887, 0.3516, 0.3074], ["O", 0.4821, 0.4768, 0.7443], ["Sm", 0.6843, 0.5406, 0.4842], ["O", 0.7134, 0.1348, 0.2933], ["O", 0.2361, 0.68, 0.5971], ["Sm", 0.4082, 0.585, 0.6234], ["O", 0.8687, 0.6503, 0.0598], ["O", 0.934, 0.2338, 0.3207], ["O", 0.0541, 0.3199, 0.558], ["O", 0.1676, 0.125, 0.434], ["O", 0.9197, 0.9897, 0.2905]]}, "structure_after_r2scan": {"lattice_angstrom": [[12.397, -0.3, 0.21], [-0.3, 12.531, -0.132], [0.21, -0.132, 12.08]], "sites_fractional": [["O", 0.4557, 0.7593, 0.6691], ["Sm", 0.0212, 0.0441, 0.1197], ["Sm", 0.2096, 0.5002, 0.9294], ["Sm", 0.2058, 0.0354, 0.8242], ["O", 0.0983, 0.544, 0.4352], ["Ba", 0.5965, 0.1231, 0.4946], ["Sm", 0.022, 0.2238, 0.8704], ["Sm", 0.9384, 0.5322, 0.3186], ["O", 0.771, 0.2313, 0.5272], ["Sm", 0.7172, 0.6497, 0.7414], ["O", 0.1029, 0.5305, 0.7791], ["O", 0.4079, 0.0392, 0.2775], ["Sm", 0.1068, 0.2727, 0.3595], ["Ba", 0.8993, 0.9098, 0.6665], ["Sm", 0.2908, 0.0067, 0.1311], ["O", 0.6065, 0.3871, 0.0123], ["O", 0.1198, 0.6808, 0.0017], ["O", 0.2602, 0.5092, 0.1114], ["O", 0.4683, 0.945, 0.5224], ["Sm", 0.1455, 0.7231, 0.4292], ["Sm", 0.3371, 0.0631, 0.4518], ["O", 0.3621, 0.6284, 0.939], ["O", 0.3032, 0.4312, 0.5751], ["Sm", 0.6093, 0.8496, 0.6005], ["O", 0.758, 0.4932, 0.6577], ["O", 0.0118, 0.8232, 0.5026], ["O", 0.5988, 0.3581, 0.3684], ["Sm", 0.2302, 0.51, 0.2882], ["O", 0.0371, 0.0514, 0.7695], ["O", 0.9027, 0.9067, 0.0707], ["Ba", 0.531, 0.1941, 0.1757], ["O", 0.1305, 0.9242, 0.2025], ["O", 0.0071, 0.7026, 0.2907], ["O", 0.8795, 0.7034, 0.8016], ["O", 0.6299, 0.6336, 0.9136], ["Sm", 0.9988, 0.7635, 0.12], ["Sm", 0.7538, 0.0022, 0.1746], ["O", 0.2779, 0.6857, 0.2819], ["O", 0.3758, 0.8553, 0.0868], ["O", 0.8922, 0.3141, 0.8015], ["O", 0.0922, 0.3587, 0.9886], ["Sm", 0.8507, 0.0899, 0.4322], ["Sm", 0.3182, 0.8594, 0.6144], ["O", 0.7433, 0.9608, 0.5226], ["O", 0.9838, 0.0491, 0.5334], ["Sm", 0.2762, 0.7007, 0.0933], ["Ba", 0.4648, 0.8451, 0.2908], ["Sm", 0.4266, 0.3718, 0.4289], ["O", 0.4221, 0.219, 0.518], ["O", 0.1865, 0.2201, 0.7771], ["Sm", 0.4965, 0.4972, 0.9196], ["Ba", 0.3724, 0.2969, 0.7262], ["Sm", 0.8645, 0.3555, 0.615], ["O", 0.6601, 0.0881, 0.0564], ["Ba", 0.4626, 0.8031, 0.8807], ["O", 0.4952, 0.5404, 0.4717], ["Sm", 0.7678, 0.3079, 0.3361], ["Ba", 0.6958, 0.5455, 0.1391], ["O", 0.2696, 0.871, 0.7977], ["O", 0.837, 0.4094, 0.1905], ["Sm", 0.9781, 0.3115, 0.137], ["O", 0.3619, 0.1665, 0.071], ["Ba", 0.9175, 0.5272, 0.8995], ["Sm", 0.1136, 0.1483, 0.613], ["Sm", 0.139, 0.4821, 0.5999], ["Ba", 0.7558, 0.8027, 0.9685], ["Ba", 0.8122, 0.7927, 0.3744], ["Sm", 0.0778, 0.9581, 0.3907], ["O", 0.2605, 0.0415, 0.6336], ["O", 0.8464, 0.4351, 0.4478], ["O", 0.6909, 0.6993, 0.5574], ["O", 0.9222, 0.1724, 0.0249], ["Ba", 0.1038, 0.734, 0.7898], ["O", 0.6663, 0.8559, 0.2216], ["O", 0.3372, 0.3833, 0.9245], ["Sm", 0.2609, 0.3024, 0.091], ["O", 0.2435, 0.8884, 0.4417], ["O", 0.074, 0.4234, 0.2496], ["O", 0.674, 0.8383, 0.766], ["O", 0.1607, 0.0424, 0.0009], ["Ba", 0.726, 0.24, 0.9415], ["O", 0.7633, 0.5997, 0.3327], ["O", 0.1225, 0.2039, 0.1802], ["O", 0.301, 0.3466, 0.2943], ["O", 0.4859, 0.4857, 0.7389], ["Sm", 0.6817, 0.5295, 0.4816], ["O", 0.7068, 0.1275, 0.3079], ["O", 0.2317, 0.6777, 0.5949], ["Sm", 0.4066, 0.5885, 0.622], ["O", 0.8651, 0.6533, 0.066], ["O", 0.9364, 0.229, 0.3161], ["O", 0.0534, 0.3174, 0.5573], ["O", 0.172, 0.1224, 0.4259], ["O", 0.9172, 0.9858, 0.2936]]}, "run_times": ["r²SCAN and HSE06 on the channel's crystal in our DFT code (4 atoms): 11 s on 16 vCPUs (Intel Xeon).", "melt, quench and vibrations of the glass with PET-MAD, 6 runs (94 atoms): 1,193 to 1,741 s each on 4 vCPUs (AMD EPYC, Intel Xeon).", "r²SCAN relaxation of the glass in our DFT code, 6 runs (94 atoms): 226 to 768 s each on 16 vCPUs (AMD EPYC, Intel Xeon).", "levels of the glass in our DFT code, once with HSE06 and twice with dielectric-dependent PBE0, 6 runs (94 atoms): 288 to 806 s each on 16 vCPUs (AMD EPYC, Intel Xeon).", "melt and quench of the insulator on the channel with PET-MAD, 10 runs (271 atoms): 1,012 to 1,721 s each on 16 vCPUs (AMD EPYC).", "r²SCAN relaxation of the stack in our DFT code, 10 runs (361 atoms): 541 to 1,032 s each on 16 vCPUs (AMD EPYC)."]}